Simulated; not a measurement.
{"formula": "Mg3Ge2", "space_group": "P4_32_12", "property": "electric field gradients and quadrupole couplings", "method": {"name": "r²SCAN", "program": "dft", "known_error": "In our tests on 74 crystals, 83 quadrupole couplings of various elements lay typically 10% from the measured ones, and within 25% four times in five, though small ones can be far off."}, "notes": ["The gradients are for atoms at rest. Vzz is the tensor's principal value of largest size. A coupling is the size of eQVzz/h, for the isotope's tabulated quadrupole moment Q (Stone, IAEA, INDC(NDS)-0833, 2021). A site's number counts its element's sites in the structure's order."], "caution": "Some of these results are doubtful; see the notes after them.", "values": {"sites": {"Mg1": {"Vzz_1e21_V_per_m2": 1.6, "asymmetry": 0.93, "Vzz_axis": "at right angles to c", "isotope": "25Mg", "quadrupole_coupling_size_MHz": 7.68, "highest_NQR_line_MHz": 2.06}, "Mg2": {"Vzz_1e21_V_per_m2": -0.65, "asymmetry": 0.1, "Vzz_axis": "at right angles to c", "isotope": "25Mg", "quadrupole_coupling_size_MHz": 3.11, "highest_NQR_line_MHz": 0.931}, "Ge": {"Vzz_1e21_V_per_m2": 7.34, "asymmetry": 0.22, "isotope": "73Ge", "quadrupole_coupling_size_MHz": 34.8, "highest_NQR_line_MHz": 5.77}}}, "structure": {"cell": {"a": 5.34, "c": 13.764}, "sites": [["Mg", "4a", 0.1329, 0.1329, 0], ["Mg", "8b", 0.0988, 0.3737, 0.3847], ["Ge", "8b", 0.1061, 0.1804, 0.8023]], "relaxed_in": "r²SCAN", "starting_structure": "a guess, made by putting other elements into a known structure and scaling its cell"}, "ground_state": {"method": "r²SCAN", "program": "dft", "energy_above_hull_meV_per_atom": 184, "magnetic_order": "none"}, "notes_on_the_results": {"notes": ["At Ge, a coarser mesh of k-points may change the gradient by up to a quarter, or by 0.04 × 10²¹ V/m² where it is small.", "Where the asymmetry is near 1, Vzz's sign and axis say little."]}, "run_times": {"this_property": ["r²SCAN single point with electric field gradients, 2 runs (20 atoms): 17 s (256 k-points) and 32 s (486 k-points) on 16 vCPUs (AMD EPYC)."]}}